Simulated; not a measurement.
{"formula": "HfRuGe2", "space_group": "Pbam", "property": "electric field gradients and quadrupole couplings", "method": {"name": "r²SCAN", "program": "dft", "known_error": "In our tests on 74 crystals, 83 quadrupole couplings of various elements lay typically 10% from the measured ones, and within 25% four times in five, though small ones can be far off."}, "notes": ["The gradients are for atoms at rest. Vzz is the tensor's principal value of largest size. A coupling is the size of eQVzz/h, for the isotope's tabulated quadrupole moment Q (Stone, IAEA, INDC(NDS)-0833, 2021). A site's number counts its element's sites in the structure's order.", "Spin–orbit coupling is left out, which can move the gradients at and beside Hf. In our tests it moved some heavy elements' by next to nothing, and Bi's in Bi₂Se₃ by over half."], "caution": "Some of these results are doubtful; see the notes after them.", "structure": {"cell": {"a": 9.253, "b": 10.393, "c": 8.041}, "sites": [["Hf", "4g", 0.1638, 0.1792, 0], ["Hf", "8i", 0.176, 0.4493, 0.2388], ["Ru", "4e", 0, 0, 0.2457], ["Ru", "8i", 0.0918, 0.7393, 0.2531], ["Ge", "4g", 0.0395, 0.6147, 0], ["Ge", "4g", 0.131, 0.896, 0], ["Ge", "4h", 0.0353, 0.6137, 0.5], ["Ge", "4h", 0.1332, 0.9018, 0.5], ["Ge", "8i", 0.1584, 0.1805, 0.3473]], "relaxed_in": "r²SCAN", "starting_structure": "a calculated one from the Materials Project"}, "values": {"sites": {"Hf1": {"Vzz_1e21_V_per_m2": 3.38, "asymmetry": 0.23, "isotope": "177Hf", "quadrupole_coupling_size_MHz": 276, "highest_NQR_line_MHz": 58.7}, "Hf2": {"Vzz_1e21_V_per_m2": 8.09, "asymmetry": 0.74, "isotope": "177Hf", "quadrupole_coupling_size_MHz": 659, "highest_NQR_line_MHz": 133}, "Ru1": {"Vzz_1e21_V_per_m2": 2.52, "asymmetry": 0.84, "isotope": "101Ru", "quadrupole_coupling_size_MHz": 28.0, "highest_NQR_line_MHz": 7.6}, "Ru2": {"Vzz_1e21_V_per_m2": -3.26, "asymmetry": 0.33, "isotope": "101Ru", "quadrupole_coupling_size_MHz": 36.2, "highest_NQR_line_MHz": 10.6}, "Ge1": {"Vzz_1e21_V_per_m2": 8.31, "asymmetry": 0.56, "Vzz_axis": "towards a neighbouring Ge", "isotope": "73Ge", "quadrupole_coupling_size_MHz": 39.4, "highest_NQR_line_MHz": 6.4}, "Ge2": {"Vzz_1e21_V_per_m2": 8.46, "asymmetry": 0.45, "Vzz_axis": "at 62° to its shortest bond (to Ru)", "isotope": "73Ge", "quadrupole_coupling_size_MHz": 40.1, "highest_NQR_line_MHz": 6.57}, "Ge3": {"Vzz_1e21_V_per_m2": -12.8, "asymmetry": 0.97, "Vzz_axis": "along c", "isotope": "73Ge", "quadrupole_coupling_size_MHz": 60.8, "highest_NQR_line_MHz": 9.32}, "Ge4": {"Vzz_1e21_V_per_m2": -10.1, "asymmetry": 0.81, "Vzz_axis": "along c", "isotope": "73Ge", "quadrupole_coupling_size_MHz": 47.9, "highest_NQR_line_MHz": 7.54}, "Ge5": {"Vzz_1e21_V_per_m2": 7.35, "asymmetry": 0.35, "Vzz_axis": "at 89° to its shortest bond (to Ge)", "isotope": "73Ge", "quadrupole_coupling_size_MHz": 34.8, "highest_NQR_line_MHz": 5.74}}}, "ground_state": {"method": "r²SCAN", "program": "dft", "energy_above_hull_meV_per_atom": 35, "magnetic_order": "none"}, "notes_on_the_results": {"notes": ["By Löwdin's projections, Ge2's p orbital along the axis of Vzz holds 0.92 electrons, and the two across it 1.04 each on average; Ge3's p orbital along the axis of Vzz holds 1.06 electrons, and the two across it 0.85 each on average; Ge4's p orbital along the axis of Vzz holds 1.02 electrons, and the two across it 0.84 each on average. These counts move charge from anions to cations, so they compare only between sites with like neighbours, and to about 0.03 electron. In our tests such counts followed large changes of a gradient, but not always those of about 10%.", "At Hf1, Hf2, Ru1 and Ru2, a coarser mesh of k-points may change the gradient by up to a quarter, or by 0.04 × 10²¹ V/m² where it is small.", "Where the asymmetry is near 1, Vzz's sign and axis say little."]}, "run_times": {"this_property": ["r²SCAN single point with electric field gradients, 2 runs (48 atoms): 73 s (72 k-points) and 74 s (150 k-points) on 16 vCPUs.", "r²SCAN single point (48 atoms, 120 k-points): 2.6 min on 16 vCPUs (AMD EPYC).", "Together these used 81 vCPU-minutes."]}}